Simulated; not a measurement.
{"what": "The passage of one Na atom through monolayer h-BN with a single N vacancy.", "series": ["Metals through monolayer h-BN with a single N vacancy (the metal changes)", "Na through openings in monolayer h-BN (the opening changes)"], "method": "Plane-wave PAW DFT in our DFT code, with a smooth cutoff about 510 eV, Gaussian smearing of 0.01 eV, a dipole correction and a search for lower electronic states at each minimum and top. Structures, and every value that names no other method, are from r²SCAN+rVV10 on Γ alone, at its own lattice constant. The values of HSE06+rVV10, rev-vdW-DF2, RPBE are single points at those structures, and not their own minima or saddles. HSE06's rVV10 has our DFT code's own fitted damping. RPBE has no dispersion. The periodic cell is neutral, with one guest, and the sheet free-standing, with no substrate, metal film or field. Energies are static, with no zero-point or thermal terms, and with collinear spin and no spin–orbit coupling.", "search": "The learned potential PET-MAD-S 1.6 proposed the structures: it dropped the atom on up to ten spots of each face (or of one, where they're alike) and put it at 16 random places in the sheet, all within 2.3 Å of the defect's middle, and relaxed 15 ways through, of which 2 had their minima relaxed in DFT. The minima and tops given here were then relaxed in r²SCAN+rVV10, with every atom free and the cell fixed, the tops by a climbing elastic band. The atom was also dropped into the widest channel in r²SCAN+rVV10 itself. The path is the lowest over all those hops, which may be joined through copies by symmetry. Hops that looked far lower than the highest weren't climbed. No path was tried on which the atom stays behind in place of one of the sheet's, so a lower route may exist.", "lab_check": "The barriers are unchecked, as we found no measured one for a metal's passage through a known opening. Against related measurements, mostly on supported sheets or bulk crystals, r²SCAN+rVV10 missed two of our marks. Taking a top under the free atom's energy plus 0.3 eV as passable, it gave 4 of 5 reported outcomes (3 of them inferred with DFT's help), but not the only one that was blocked, Au at bilayer silica. For K on graphene it gave a binding 46% (0.46 eV) stronger, and a height just over 7% lower, than those on graphite, against marks of 25% and 7%. It met our marks on 6 bond lengths in graphene's holes (1.2% off on average; 4 are EXAFS fits of N-doped carbon powders) and on adatoms' sites and magnetism (5 of 6 right, but not Co's site).", "known_errors": "The search can miss a lower path or minimum. A second one, with other random starts and twice the effort, moved 5 of 58 random cases' barriers by over 0.1 eV: one down by 0.4 eV (53%), and four up by 8 to 14%. Another learned potential led DFT to a barrier over 0.1 eV lower in 2 of 27 (by 4 to 5%), and to such a deeper minimum in 1 of 28 (by 7% of its binding). Cells about twice as large moved 10 barriers by 0.05 eV on average (1.5% of their mean, but 45% of the smallest), and their binding energies by up to 7%, though the cases that depend most on the k-mesh weren't among them. In 4 cases VASP, on the same structures, differed by up to 0.02 eV in the barrier (at most 8%) and up to 0.13 eV in the binding energy (29% of that one).", "definitions": "A minimum counts if the guest has pulled none of the sheet's atoms from its place and lies within 3.1 Å of the defect's axis, or else only where no other was found. A landing is the lowest such one that an atom dropped from that side relaxed into, which can lie within the sheet, or at which the proposed paths stopped at over 0.5 Å from the middle on that side, if the way from there has the same top. A barrier is the path's top over that landing, so it leaves out the energy to get away again afterwards. The binding energy is the free atom's and the empty sheet's, less that of the deepest minimum that counts, which needn't lie on the path. A height is over the sheet's middle plane, as that lies about the atom. The solid metal is bcc Na.", "empty_sheet": {"cell": "B36N35", "unstrained_lattice_constant_A": 2.499, "faces_are_alike": false, "widest_straight_channel_radius_to_the_nuclei_A": 1.39, "buckling_A": 0.49, "cell_moment_muB": {"r²SCAN+rVV10": 1.0, "HSE06+rVV10": 1.0, "rev-vdW-DF2": 1.0, "RPBE": 1.0}, "highest_filled_and_lowest_empty_level_from_the_upper_vacuum_eV": {"r²SCAN+rVV10": [-3.67, -2.22], "HSE06+rVV10": [-3.92, -2.13]}, "about": "This is the lowest form that was found from starts near the plain cut. One whose atoms have hopped to other sites could be lower.", "largest_move_as_the_opening_relaxed_A": 0.35}, "free_atom_moment_muB": {"r²SCAN+rVV10": 1.0, "HSE06+rVV10": 1.0, "rev-vdW-DF2": 1.0, "RPBE": 1.0}, "energies": {"barrier_from_above_eV": {"r²SCAN+rVV10": 4.65, "HSE06+rVV10": 4.75, "rev-vdW-DF2": 4.75, "RPBE": 4.81}, "barrier_from_below_eV": {"r²SCAN+rVV10": 4.65, "HSE06+rVV10": 4.75, "rev-vdW-DF2": 4.75, "RPBE": 4.82}, "binding_energy_eV": {"r²SCAN+rVV10": 0.98, "HSE06+rVV10": 0.97, "rev-vdW-DF2": 1.07, "RPBE": 0.92}, "top_over_the_free_atom_eV": {"r²SCAN+rVV10": 3.67, "HSE06+rVV10": 3.78, "rev-vdW-DF2": 3.69, "RPBE": 3.9}, "deepest_minimum_over_the_solid_metal_eV": {"r²SCAN+rVV10": 0.16}, "top_over_the_solid_metal_eV": {"r²SCAN+rVV10": 4.8}, "deepest_minimum_over_an_adatom_on_the_perfect_sheet_eV": {"r²SCAN+rVV10": -0.84, "HSE06+rVV10": -0.84, "rev-vdW-DF2": -0.92, "RPBE": -0.94}, "top_over_an_adatom_on_the_perfect_sheet_eV": {"r²SCAN+rVV10": 3.81, "HSE06+rVV10": 3.91, "rev-vdW-DF2": 3.84, "RPBE": 3.88}}, "agreement": {"barrier_from_above": "The 4 functionals span 0.16 eV (3% of r²SCAN+rVV10's value), and agree on the sign.", "binding_energy": "The 4 functionals span 0.15 eV (15% of r²SCAN+rVV10's value), and agree on the sign.", "top_over_the_free_atom": "The 4 functionals span 0.23 eV (6% of r²SCAN+rVV10's value), and agree on the sign."}, "rates": {"about": "log₁₀ of the passages a second of an atom at the upper landing, by Arrhenius's law with an assumed, and not calculated, attempt frequency of 10¹³ per second. It leaves out getting away on the far side, and the atom's leaving by easier ways.", "at_100_C": {"r²SCAN+rVV10": -49.8, "HSE06+rVV10": -51.2, "rev-vdW-DF2": -51.2, "RPBE": -52.0, "spread_in_decades": 2.2}, "at_400_C": {"r²SCAN+rVV10": -21.8, "HSE06+rVV10": -22.6, "rev-vdW-DF2": -22.6, "RPBE": -23.0, "spread_in_decades": 1.2}}, "landing_from_above": {"height_A": 2.3, "nearest_neighbours_A": {"B": [2.7, 2.71, 2.76]}, "guest_hirshfeld_moment_muB": 0.0, "guest_bader_charge_e": 0.83, "largest_move_of_a_sheet_atom_A": 0.49, "cell_moment_muB": {"r²SCAN+rVV10": 0.0, "HSE06+rVV10": 0.0, "rev-vdW-DF2": 0.0, "RPBE": 0.0}, "highest_filled_and_lowest_empty_level_from_the_upper_vacuum_eV": {"r²SCAN+rVV10": [-3.19, -1.45], "HSE06+rVV10": [-3.56, -1.64]}}, "landing_from_below": {"height_A": -2.3, "nearest_neighbours_A": {"B": [2.7, 2.7, 2.76]}, "guest_hirshfeld_moment_muB": 0.0, "guest_bader_charge_e": 0.83, "largest_move_of_a_sheet_atom_A": 0.75, "cell_moment_muB": {"r²SCAN+rVV10": 0.0, "HSE06+rVV10": 0.0, "rev-vdW-DF2": 0.0, "RPBE": 0.0}, "highest_filled_and_lowest_empty_level_from_the_upper_vacuum_eV": {"r²SCAN+rVV10": [-3.98, -2.24], "HSE06+rVV10": [-4.31, -2.39]}}, "top_of_the_path": {"height_A": 0.21, "nearest_neighbours_A": {"N": [2.0, 2.1], "B": [2.28, 2.31, 2.54, 2.58, 2.62]}, "guest_hirshfeld_moment_muB": 0.0, "guest_bader_charge_e": 0.81, "sheet_bonds_opened": ["B–N from 1.46 to 3.92 Å"], "largest_move_of_a_sheet_atom_A": 2.76, "cell_moment_muB": {"r²SCAN+rVV10": 0.0, "HSE06+rVV10": 0.0, "rev-vdW-DF2": 0.0, "RPBE": 0.0}, "highest_filled_and_lowest_empty_level_from_the_upper_vacuum_eV": {"r²SCAN+rVV10": [-5.1, -2.31], "HSE06+rVV10": [-5.83, -2.09]}, "energy_of_bending_the_sheet_alone_eV": 6.37}, "path": {"about": "From above to below, in r²SCAN+rVV10. Energies count from the landing from above, and the images' include the smearing's entropy.", "steps": [{"minimum_eV": 0.0, "height_A": 2.3, "nearest_neighbours_A": {"B": [2.7, 2.71, 2.76]}}, {"hop": "climbed", "top_eV": 4.65, "images_height_A": [2.3, 2.13, 1.96, 0.21, -1.43, -2.12, -2.38, -2.21, -2.3], "images_eV": [0.0, 0.33, 2.77, 4.65, 3.23, 2.17, 0.09, 0.25, 0.0], "images_cell_moment_muB": [0, 0, 0, 0, 0, 0, 0, 0, 0], "its_dips_relaxed": [{"minimum_eV": 0.0, "height_A": -2.3, "nearest_neighbours_A": {"B": [2.7, 2.71, 2.76]}}]}, {"minimum_eV": 0.0, "height_A": -2.3, "nearest_neighbours_A": {"B": [2.7, 2.71, 2.76]}}, {"hop": "not climbed, as it looked far lower than the highest"}, {"minimum_eV": 0.0, "height_A": -2.3, "nearest_neighbours_A": {"B": [2.7, 2.7, 2.76]}}], "crosses_this_far_from_the_axis_A": 1.2, "higher_paths_tops_eV": [5.25]}, "structures": {"about": "Cartesian positions in Å, from r²SCAN+rVV10, of the guest and of 24 of the sheet's atoms about its way.", "cell": [[14.996, 0.0, 0.0], [-7.498, 12.987, 0.0], [0.0, 0.0, 14.0]], "empty": ["B -1.09 0.70 0.12", "B -2.47 2.87 -0.01", "N -1.21 2.15 -0.03", "B 1.24 -3.60 -0.13", "B 0.00 -1.43 -0.35", "N 1.23 -2.14 -0.17", "B 1.09 0.70 0.12", "N 2.39 0.00 0.14", "B 0.00 2.91 -0.05", "N 1.21 2.15 -0.03", "N 0.00 4.34 -0.08", "B 2.47 -1.44 0.01", "N 3.73 -2.16 0.04", "B 3.68 0.71 0.12", "N 4.96 0.00 0.12", "B 2.47 2.87 -0.01", "N 3.72 2.15 0.07", "N 2.49 4.32 -0.05", "B -3.68 0.71 0.12", "N -2.39 0.00 0.14", "N -3.72 2.15 0.07", "B -1.24 -3.60 -0.13", "B -2.47 -1.44 0.00", "N -1.23 -2.14 -0.17"], "landing_from_above": ["Na 0.65 -0.37 2.29", "B -1.23 0.71 0.60", "B -2.49 2.87 0.21", "N -1.24 2.14 0.28", "B 1.25 -3.57 0.04", "B 0.11 -1.21 -0.22", "N 1.26 -2.12 0.10", "B 1.10 0.51 -0.22", "N 2.46 -0.03 0.10", "B -0.02 2.83 -0.04", "N 1.17 2.04 -0.25", "N -0.01 4.29 -0.09", "B 2.53 -1.46 0.11", "N 3.78 -2.18 0.15", "B 3.72 0.70 0.04", "N 4.98 -0.01 0.10", "B 2.43 2.81 -0.21", "N 3.72 2.14 -0.10", "N 2.47 4.28 -0.22", "B -3.73 0.72 0.21", "N -2.48 0.01 0.28", "N -3.75 2.17 0.25", "B -1.21 -3.51 -0.21", "B -2.46 -1.40 -0.04", "N -1.18 -2.03 -0.25"], "landing_from_below": ["Na 0.65 -0.38 -2.31", "B -1.24 0.72 -0.61", "B -2.50 2.87 -0.21", "N -1.24 2.14 -0.29", "B 1.25 -3.57 -0.04", "B 0.11 -1.21 0.21", "N 1.26 -2.12 -0.11", "B 1.10 0.51 0.21", "N 2.46 -0.03 -0.12", "B -0.02 2.83 0.03", "N 1.17 2.04 0.24", "N -0.01 4.29 0.09", "B 2.53 -1.46 -0.13", "N 3.78 -2.18 -0.17", "B 3.72 0.70 -0.05", "N 4.98 -0.01 -0.11", "B 2.43 2.81 0.21", "N 3.72 2.14 0.10", "N 2.47 4.28 0.22", "B -3.73 0.72 -0.22", "N -2.48 0.01 -0.30", "N -3.76 2.17 -0.25", "B -1.21 -3.51 0.21", "B -2.46 -1.40 0.02", "N -1.18 -2.03 0.23"], "top_of_the_path": ["Na 1.02 0.60 -0.06", "B -1.28 0.58 0.17", "B -2.45 2.83 0.22", "N -1.18 2.05 0.30", "B 1.20 -3.53 -0.10", "B -0.18 -1.34 -0.09", "N 1.18 -2.01 -0.23", "B 2.35 0.25 -2.30", "N 2.75 -0.08 -1.03", "B 0.09 2.90 0.49", "N 1.32 2.36 0.84", "N -0.02 4.34 0.21", "B 2.51 -1.46 -0.47", "N 3.73 -2.16 -0.19", "B 3.83 0.77 -0.36", "N 5.02 0.01 -0.12", "B 2.46 2.93 0.30", "N 3.72 2.16 -0.05", "N 2.50 4.37 0.06", "B -3.79 0.72 0.16", "N -2.56 -0.04 0.14", "N -3.74 2.15 0.18", "B -1.29 -3.61 -0.05", "B -2.58 -1.47 0.06", "N -1.32 -2.16 -0.02"]}, "run_times": ["relaxation with r²SCAN+rVV10 in our DFT code (2 atoms): 4 s on 8 vCPUs (AMD EPYC).", "starting structures, relaxed by the learned potential PET-MAD-S 1.6 (71 atoms): 65 s on 4 vCPUs (AMD EPYC).", "r²SCAN+rVV10 relaxations in our DFT code, with searches for lower electronic states, 26 runs (71 to 72 atoms): 63 to 341 s each on 16 vCPUs (AMD EPYC, Intel Xeon).", "a search for resting places and paths, by the learned potential PET-MAD-S 1.6 (72 atoms): 936 s on 8 vCPUs (Intel Xeon).", "r²SCAN+rVV10 climbing elastic band in our DFT code, with a search for lower electronic states at its top, 3 runs (72 atoms): 490 to 1,139 s each on 16 vCPUs (AMD EPYC).", "single points in our DFT code, with searches for lower electronic states, by r²SCAN+rVV10, rev-vdW-DF2, RPBE, 5 runs (1 to 72 atoms): 56 to 129 s each on 16 vCPUs (AMD EPYC).", "HSE06+rVV10 single point in our DFT code, started from r²SCAN+rVV10's, with searches for lower electronic states, 5 runs (1 to 72 atoms): 15 to 31 s each on one H200.", "single points in our DFT code, with searches for lower electronic states, by r²SCAN+rVV10 (71 atoms): 92 s on 16 vCPUs (Intel Xeon).", "r²SCAN+rVV10 relaxation of the solid metal in our DFT code (1 atoms): 18 s on 8 vCPUs (AMD EPYC)."]}